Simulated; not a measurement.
{"formula": "BaCrO4", "space_group": "Pnma", "property": "the elastic constants, and the bulk, shear and Young's moduli", "method": {"name": "small strains, starting from the crystal as relaxed in r²SCAN+rVV10", "program": "our DFT code", "run_in": "r²SCAN+rVV10", "as_run": ["Our DFT code strained the relaxed crystal, in r²SCAN+rVV10."], "in_general": "The cell is strained slightly along each independent direction, its atoms are relaxed, and the elastic constants are read from the stresses, in the ground state's own method and magnetic order. The moduli are Hill's means for a dense polycrystal at 0 K. They say how a perfect crystal gives at first, and nothing of when it yields or breaks. Our DFT code, VASP or ABINIT gives the forces and stresses, and our own scripts fit the constants to them. Outside our DFT code they also relax the atoms, and they correct VASP's stress for its cutoff."}, "notes": ["Our DFT code strained the relaxed crystal, in r²SCAN+rVV10."], "caution": "Some of these results are doubtful; see the notes after them.", "values": {"bulk_modulus_in_GPa": 60, "shear_modulus_in_GPa": 17, "Young's_modulus_in_GPa": 47}, "structure": {"cell": {"a": 9.066, "b": 5.469, "c": 7.282}, "sites": [["Ba", "4c", 0.1833, 0.25, 0.1568], ["Cr", "4c", 0.059, 0.25, 0.6946], ["O", "4c", 0.1856, 0.25, 0.5351], ["O", "4c", 0.3915, 0.25, 0.8871], ["O", "8d", 0.0819, 0.007, 0.8243]], "relaxed_in": "r²SCAN+rVV10", "starting_structure": "a calculated one from the Materials Project"}, "notes_on_the_results": {"notes": ["Elastic constants in GPa (atoms relaxed under strains of about 1%, x along a and y in the plane of a and b): C₁₁ = 100, C₁₂ = 54.7, C₁₃ = 39.1, C₂₂ = 82.4, C₂₃ = 29.4, C₃₃ = 112, C₄₄ = 3.7, C₅₅ = 31.5, C₆₆ = 22.6.", "A polycrystal, by Hill's mean: bulk modulus 59.5 GPa, shear modulus 17.3 GPa, Young's modulus 47.3 GPa, Poisson's ratio 0.37. The crystal is so anisotropic that the mean is only a rough guide, since Reuss's and Voigt's bounds put the shear modulus between 11.6 and 23.0 GPa."]}, "run_times": {"this_calculation": ["Our DFT code, r²SCAN+rVV10 relaxation in a fixed cell for the elastic constants, 7 runs (24 atoms, 48 k-points): from 21 s (3 steps) to 1.9 min (8 steps) on 16 vCPUs, summing to 7.2 min."]}}